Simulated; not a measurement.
{"formula": "Rb3Au2TlSb2", "space_group": "Pm", "property": "Bader charges", "method": {"name": "r²SCAN+rVV10, with Bader's analysis of the density", "program": "our DFT code", "known_error": "In our tests on over 100 crystals, our DFT code's and VASP's mean charges of an element differed by 0.01 e in the median, and by about 0.3 e at most, in perchlorates, where our DFT code's match a calculation with all the electrons."}, "notes": ["A Bader charge is not an oxidation state: in a salt it's usually smaller, and in an alloy it also counts how the atoms share the space.", "Our own script averages the atoms' charges, and gives any maximum of the density on a bond between two like atoms of a non-metal or metalloid to those atoms.", "The values leave out spin–orbit coupling.", "The remaining notes are on the crystal's structure and ground state.", "Without spin–orbit coupling, a narrow gap in r²SCAN+rVV10 of a compound of Sb, Te, Hg or Tl can be too wide as well as too narrow."], "structure": {"cell": {"a": 6.277, "b": 6.764, "c": 6.924, "beta": 110.29}, "sites": [["Rb", "1a", 0, 0, 0], ["Rb", "1a", 0.3733, 0, 0.6933], ["Rb", "1b", 0.0443, 0.5, 0.3027], ["Au", "2c", 0.5138, 0.2663, 0.1763], ["Tl", "1b", 0.6845, 0.5, 0.6156], ["Sb", "1a", 0.7734, 0, 0.4279], ["Sb", "1b", 0.269, 0.5, 0.8694]], "relaxed_in": "r²SCAN+rVV10", "starting_structure": "a calculated one from the Open Quantum Materials Database"}, "values": {"mean_charges_e": {"Rb": 0.75, "Au": -0.68, "Tl": 0.22, "Sb": -0.55}, "mean_basin_volumes_Å3": {"Rb": 29.2, "Au": 33.3, "Tl": 36.8, "Sb": 42.5}}, "ground_state": {"method": "r²SCAN+rVV10", "program": "our DFT code", "energy_above_hull_meV_per_atom": 42, "magnetic_order": "none"}, "run_times": {"this_property": ["Our DFT code, r²SCAN+rVV10 single point with Bader charges (8 atoms, 150 k-points): 56 s on 4 vCPUs (Intel Xeon)."]}}